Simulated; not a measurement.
{"formula": "Mg4NbPd5", "space_group": "P4/mmm", "property": "relaxed structure and formation energy", "method": {"name": "r²SCAN", "program": "dft", "known_error": "On alloys and other crystals with few anions or none in our tests, it missed measured formation enthalpies by 0.05 eV per atom and volumes by 1.5% on average. Its competing phases and elements may have used any of our builds. Put on one zero, their energies agreed within 0.13 meV per atom in nine of ten, but about one magnetic run in fifty ended in another state."}, "notes": ["A learned potential took the relaxation's first steps, and DFT finished it. No distortion of lower symmetry was looked for, except any that an order of spins or orbitals brings, so the crystal may be unstable against one.", "The hull is built from a list of measured and predicted phases of these elements, in the same method. Most of those were relaxed by a learned potential and then loosely by DFT, which in a few left the potential's cell as it was.", "In our tests the cohesive energies of 22 transition metals missed by 0.4 eV per atom on average, and a compound carries its elements' errors in proportion.", "The states at the Fermi level are averaged over about 0.1 eV.", "A label such as Mg1 counts that element's sites, in the structure's order.", "The formation energy is relative to hcp Mg, bcc Nb and fcc Pd (ferromagnetic in r²SCAN, unlike the real metal; the moments lower that metal by about 10 meV per Pd atom).", "Our list of phases has no other structure of this formula, so none was compared."], "values": {"formation_energy_eV_per_atom": -0.615, "energy_above_hull_meV_per_atom": 27, "cohesive_energy_eV_per_atom": 3.99, "band_gap_eV": 0.0, "states_at_fermi_level_per_eV_per_atom": 0.36, "unenhanced_sommerfeld_coefficient_mJ_per_K2_per_mol_of_atoms": 0.84, "density_g_per_cm3": 7.63, "volume_Å3_per_atom": 15.71, "magnetic_order": "none", "dimensions_of_bonding": 3, "is_polar": false, "nearest_neighbours_Å": {"Mg–Pd": 2.73, "Nb–Pd": 2.83}, "neighbours": {"Mg1": "8 Pd (4 at 2.73 and 4 at 2.75 Å) and 4 Mg at 2.97 Å [cuboctahedron]", "Mg2": "8 Pd at 2.73 Å and 4 Mg at 2.97 Å [cuboctahedron]", "Nb": "8 Pd at 2.83 Å and 4 Nb at 2.97 Å [cuboctahedron]", "Pd1": "8 Mg at 2.73 Å and 4 Pd at 2.97 Å [cuboctahedron]", "Pd2": "4 Mg at 2.75 Å, 4 Nb at 2.83 Å and 4 Pd at 2.97 Å [cuboctahedron]", "Pd3": "8 Mg at 2.73 Å and 4 Pd at 2.97 Å [cuboctahedron]"}, "shortest_distances_of_other_pairs_Å": {"Mg–Nb": 3.66}, "lowest_mixture_of_other_formulas": [{"formula": "MgPd", "space_group": "Pm-3m", "share_of_atoms": 0.8, "formation_energy_eV_per_atom": -0.717, "structure_is_from": "the Materials Project"}, {"formula": "NbPd2", "space_group": "Immm", "share_of_atoms": 0.1, "formation_energy_eV_per_atom": -0.436, "structure_is_from": "the Materials Project"}, {"formula": "Nb2Pd", "space_group": "Fmmm", "share_of_atoms": 0.1, "formation_energy_eV_per_atom": -0.244, "structure_is_from": "the Materials Project"}], "energy_above_that_mixture_meV_per_atom": 27}, "structure": {"cell": {"a": 2.974, "c": 17.773}, "sites": [["Mg", "2g", 0, 0, 0.206], ["Mg", "2g", 0, 0, 0.4022], ["Nb", "1a", 0, 0, 0], ["Pd", "1d", 0.5, 0.5, 0.5], ["Pd", "2h", 0.5, 0.5, 0.1064], ["Pd", "2h", 0.5, 0.5, 0.3042]], "relaxed_in": "r²SCAN", "before_relaxation": {"source": "a calculated one from the Alexandria database", "space_group": "P4/mmm", "cell": {"a": 2.988, "c": 18.07}, "sites": [["Mg", "2g", 0, 0, 0.2044], ["Mg", "2g", 0, 0, 0.4015], ["Nb", "1a", 0, 0, 0], ["Pd", "1d", 0.5, 0.5, 0.5], ["Pd", "2h", 0.5, 0.5, 0.1062], ["Pd", "2h", 0.5, 0.5, 0.3031]]}}, "notes_on_the_results": {"notes": ["No lower state came from starting with parallel or opposed spins."]}, "run_times": {"relaxation_and_ground_state": ["The learned potential PET-MAD, first guess at the structure, which DFT may not use (10 atoms): 20 s on 4 vCPUs (AMD EPYC).", "r²SCAN single point, 9 runs: from 8 s (10 atoms, 196 k-points, light settings) to 25 s (20 atoms, 98 k-points, spin-polarised, light settings) on 4 vCPUs (AMD EPYC), summing to 2.0 min.", "r²SCAN single point, 3 runs (20 atoms, spin-polarised, light settings): from 10 s (121 k-points) to 18 s (144 k-points) on 16 vCPUs (AMD EPYC), summing to 42 s.", "r²SCAN relaxation (10 atoms, 288 k-points, 6 steps): 12 s on 16 vCPUs (AMD EPYC).", "r²SCAN single point with band energies (10 atoms, 507 k-points, bands at 155 k-points): 10 s on 16 vCPUs (AMD EPYC).", "Together these used 26 vCPU-minutes."]}}